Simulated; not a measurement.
{"series": "Knocking the modifier's own atom off bare Mo(110), along the normal (12 in the cell, or 14.3 per nm²)", "what_changes": "the modifier, and with it the site", "about": "These values are gathered from the members' own records, and the series may have further members that aren't given here. A pair of members is compared in the methods that have both. The methods disagree on it if two put it in opposite orders, each by more than any stated margin, and it's otherwise too close to tell if one is within that margin. Signs are counted likewise. A percentage is null where the mean size is within the margin. Agreement between methods doesn't show that they're right.", "quantities": [{"quantity": "the least kick that takes it off, in eV", "methods_and_checks": ["Molecular dynamics in r²SCAN in VASP, on few k-points, with each threshold found to within 3%. Where surfaces are compared, each has one site, chosen for its few bonds to the host, and beside a foreign atom if any is. It needn't be the easiest site. A group's atoms all get the same velocity, and the threshold for a recoil of just one of them could be quite different. A sample was searched again in other functionals. Three thresholds in r²SCAN were checked against electron-beam damage. A threshold's largest part is the energy to free an atom, which was checked by 24 elements' cohesive energies, without zero-point or spin–orbit terms. In r²SCAN those are a mean of 0.36 eV (6%) off, and the differences between elements 0.51 eV (25%), of which 94% have the right sign. The three thresholds meet the marks that were set beforehand, but those differences miss theirs, of 20%, so a comparison between elemental solids is rough."], "members": [{"member": "added Br: Br from atom 62, with 3 bonds to Br and Mo", "note": "The search was stopped unfinished, for want of computing time. A kick of 2.246 eV took the Br off, as Br₅Mo. The threshold may be much lower."}, {"member": "added Cl: Cl from atom 53, with 1 bond to Mo", "note": "The search was stopped unfinished, for want of computing time. A kick of 3.374 eV took the Cl off, as Cl₄Mo. The threshold may be much lower."}, {"member": "added F: F from atom 43, with 2 bonds to Mo", "r²SCAN": 5.35}, {"member": "added H: H from atom 36, with 3 bonds to Mo", "r²SCAN": 3.22}, {"member": "added N: N from atom 68, with 2 bonds to Mo", "note": "After a weaker kick it comes back while moving fast sideways, and might then bounce off.", "r²SCAN": 7.94}, {"member": "added S: S from atom 62, with 1 bond to Mo", "r²SCAN": 6.07}]}, {"quantity": "the frozen removal energy, in eV", "methods_and_checks": ["In VASP, on few k-points. The energy to take the kicked atoms far away with every atom frozen, theirs and the slab's, as single points on the r²SCAN structure. The slab and the free atoms are each neutral, and each the lowest that a few starting spins led to. The other methods start from r²SCAN's electronic states, and only rVV10 has long-range dispersion. Nothing relaxes, so it's more than a desorption energy. It can't be measured."], "members": [{"member": "added Br: Br from atom 62, with 3 bonds to Br and Mo", "r²SCAN": 2.38, "r²SCAN+rVV10": 2.7, "PBEsol": 2.79, "RPBE": 1.72}, {"member": "added Cl: Cl from atom 53, with 1 bond to Mo", "r²SCAN": 3.48, "r²SCAN+rVV10": 3.59, "PBEsol": 3.92, "RPBE": 3.3}, {"member": "added F: F from atom 43, with 2 bonds to Mo", "r²SCAN": 5.15, "r²SCAN+rVV10": 5.27, "PBEsol": 5.45, "RPBE": 4.64}, {"member": "added H: H from atom 36, with 3 bonds to Mo", "r²SCAN": 3.16, "r²SCAN+rVV10": 3.21, "PBEsol": 3.25, "RPBE": 2.89}, {"member": "added N: N from atom 68, with 2 bonds to Mo", "r²SCAN": 6.84, "r²SCAN+rVV10": 6.91, "PBEsol": 7.61, "RPBE": 6.76}, {"member": "added S: S from atom 62, with 1 bond to Mo", "r²SCAN": 4.64, "r²SCAN+rVV10": 4.78, "PBEsol": 5.24, "RPBE": 4.46}], "agreement": {"margin": 0.1, "all methods": {"on_each_member's_sign": {"agree": 6, "disagree": 0}, "on_each_pair's_order": {"agree": 15, "disagree": 0}}, "r²SCAN+rVV10 against r²SCAN": {"on_each_member's_sign": {"agree": 6, "disagree": 0}, "on_each_pair's_order": {"agree": 15, "disagree": 0}, "mean_difference": 0.135, "mean_absolute_difference_as_percent_of_the_mean_size": 3.2, "mean_absolute_difference_in_changes_between_members_as_percent_of_their_mean_size": 5.3}, "PBEsol against r²SCAN": {"on_each_member's_sign": {"agree": 6, "disagree": 0}, "on_each_pair's_order": {"agree": 15, "disagree": 0}, "mean_difference": 0.435, "mean_absolute_difference_as_percent_of_the_mean_size": 10.2, "mean_absolute_difference_in_changes_between_members_as_percent_of_their_mean_size": 14.7}, "RPBE against r²SCAN": {"on_each_member's_sign": {"agree": 6, "disagree": 0}, "on_each_pair's_order": {"agree": 15, "disagree": 0}, "mean_difference": -0.313, "mean_absolute_difference_as_percent_of_the_mean_size": 7.3, "mean_absolute_difference_in_changes_between_members_as_percent_of_their_mean_size": 13.5}}}]}